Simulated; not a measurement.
{"formula": "C14H12ClCoN11", "space_group": "P2_1", "property": "effective masses", "method": {"name": "r²SCAN+rVV10 without spin–orbit coupling or phonons, as the bare bands' conductivity masses, averaged over each edge's carriers at 300 K", "program": "The DFT code and BoltzTraP2 26.3.1"}, "notes": ["A carrier's mass is the harmonic mean over directions.", "The distance to the next band is the least at one k-point, among the states within 0.1 eV of the edge.", "The moments are held in their order, which a real crystal may have lost at 300 K. Another order, even of nearly the same energy, can halve or double a heavy mass.", "Values are capped at 50 mₑ. A heavier mass is only rough, and the interpolation's noise can make it far too light.", "Coordinates of k are in the reciprocal axes of the conventional cell.", "The remaining notes are on the crystal's structure and ground state.", "Without a U, the gap in r²SCAN+rVV10 of a compound with moments on an open d shell can be several times too narrow.", "r²SCAN+rVV10 can choose the wrong magnetic order, or give one to a crystal that really has none."], "caution": "Some of these results are doubtful; see the notes after them.", "values": {"electron_mass_mₑ": "over 50", "electron_masses_by_direction_mₑ": {"at 6° from a": "over 50", "at 6° from the normal to the ab plane": "over 50", "along b": "over 50"}, "electron_density_of_states_mass_mₑ": 18, "effective_density_of_conduction_states_at_300_K_per_cm3": 1.9e+21, "conduction_bottom_at": "zone-boundary point k = (0.5, 0, −0.5)", "distance_to_the_next_conduction_band_of_its_spin_eV": 0.9, "hole_mass_mₑ": 29, "hole_masses_by_direction_mₑ": {"at 9° from c": 13, "at 9° from the normal to the bc plane": "over 50", "along b": "over 50"}, "hole_density_of_states_mass_mₑ": 10, "effective_density_of_valence_states_at_300_K_per_cm3": 7.9e+20, "valence_top_at": "Γ", "distance_to_the_next_valence_band_of_its_spin_eV": 0.05}, "structure": {"cell": {"a": 7.885, "b": 13.644, "c": 8.059, "beta": 111.52}, "sites": [["Co", "2a", 0.1533, -0.0003, 0.1031], ["C", "2a", 0.0027, 0.5298, 0.6264], ["C", "2a", 0.0836, 0.8568, 0.7517], ["C", "2a", 0.0976, 0.6677, 0.1513], ["C", "2a", 0.1248, 0.1413, 0.5767], ["C", "2a", 0.1158, 0.4556, 0.7382], ["C", "2a", 0.1777, 0.8442, 0.6398], ["C", "2a", 0.2182, 0.1338, 0.4632], ["C", "2a", 0.2055, 0.354, 0.9583], ["C", "2a", 0.2647, 0.8054, 0.2582], ["C", "2a", 0.3087, 0.9583, 0.8361], ["C", "2a", 0.3231, 0.3452, 0.869], ["C", "2a", 0.3629, 0.6406, 0.9256], ["C", "2a", 0.4238, 0.0327, 0.9455], ["C", "2a", 0.4825, 0.6362, 0.8377], ["N", "2a", 0.0056, 0.6119, 0.0474], ["N", "2a", 0.0149, 0.5747, 0.4823], ["N", "2a", 0.0767, 0.4235, 0.8763], ["N", "2a", 0.1378, 0.064, 0.3367], ["N", "2a", 0.1661, 0.9282, 0.8737], ["N", "2a", 0.1978, 0.7225, 0.2808], ["N", "2a", 0.2644, 0.4102, 0.73], ["N", "2a", 0.3282, 0.8827, 0.2538], ["N", "2a", 0.3199, 0.9094, 0.6951], ["N", "2a", 0.3851, 0.0686, 0.0812], ["N", "2a", 0.4248, 0.5745, 0.063], ["H", "2a", 0.0393, 0.3205, 0.2526], ["H", "2a", 0.1103, 0.5578, 0.4276], ["H", "2a", 0.147, 0.1862, 0.6928], ["H", "2a", 0.1554, 0.7955, 0.5286], ["H", "2a", 0.209, 0.316, 0.0767], ["H", "2a", 0.2404, 0.6826, 0.8997], ["H", "2a", 0.3389, 0.1727, 0.4681], ["H", "2a", 0.3238, 0.4242, 0.6381], ["H", "2a", 0.3665, 0.5553, 0.1535], ["H", "2a", 0.4168, 0.9221, 0.6399], ["H", "2a", 0.4428, 0.3008, 0.8937], ["H", "2a", 0.4776, 0.6758, 0.7203], ["Cl", "2a", 0.3388, 0.4804, 0.3859]], "relaxed_in": "r²SCAN+rVV10", "starting_structure": "a measured one from the Crystallography Open Database"}, "ground_state": {"method": "r²SCAN+rVV10", "program": "dft", "energy_above_hull_meV_per_atom": 184, "magnetic_order": "antiferromagnetic"}, "notes_on_the_results": {"notes": ["Electrons, whose edge lies at the zone-boundary point k = (0.5, 0, −0.5): 330 mₑ at 6° from a, 1800 at 6° from the normal to the ab plane and 12000 along b, with a harmonic mean of 810. Their density-of-states mass, with all bands and valleys, is 17.9 mₑ. At the edge's own wavevector, the next band of its spin lies 0.91 eV higher. Among the states within 0.1 eV of the edge, that vertical distance falls to about 0.90 eV.", "Holes, whose edge lies at Γ: 12.8 mₑ at 9° from c, 51 at 9° from the normal to the bc plane and 210 along b, with a harmonic mean of 29.4. Their density-of-states mass, with all bands and valleys, is 9.98 mₑ. At the edge's own wavevector, the next band of its spin lies 0.13 eV lower. Among the states within 0.1 eV of the edge, that vertical distance falls to about 0.05 eV.", "HSE06 puts the conduction bottom at zone-boundary point k = (0.5, 0.5, −0.5), so the electrons' masses may differ from these.", "HSE06 puts the valence top at zone-boundary point k = (0.5, 0, 0), so the holes' masses may differ from these.", "The gap of these bands, 1.79 eV, is well under HSE06's, 4.08, but HSE06 can overstate the gaps of such compounds, so either may be the nearer.", "The remaining notes are on the crystal's structure and ground state.", "The spins lie 7.2 Å or more apart and hardly couple, so they would be paramagnetic at all but the lowest temperatures."], "on_the_method": {"known_error": "We have no test on magnets or on bands as narrow as its electrons' and holes', whose masses depend strongly on the functional, and whose real carriers often hop as small polarons."}}, "run_times": {"this_property": ["r²SCAN+rVV10 single point with band energies, 4 runs (78 atoms, 48 k-points, spin-polarised): from 2.5 min (bands at 40 k-points) to 9.2 min (bands at 320 k-points) on 16 vCPUs (AMD EPYC), summing to 23 min.", "BoltzTraP2, band interpolation and Boltzmann transport (78 atoms, 8 bands, 46 irreducible k-points): 2 s on 4 vCPUs (AMD EPYC).", "Together these used 6.1 vCPU-hours."]}}